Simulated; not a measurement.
{"formula": "AgFeS2", "space_group": "I-42d", "property": "infrared spectrum", "method": {"name": "r²SCAN, from the harmonic vibrations at Γ and the Born charges, with those charges from Berry phases, and with the electronic permittivity in HSE06", "program": "dft", "known_error": "In our tests of r²SCAN on 200 measured infrared and Raman lines of 41 crystals, half of the frequencies were within 1.6% and nine in ten within 7%, soft ones worst, but no intensity was compared with a measurement; none of those tests was on a magnet."}, "notes": ["In our tests HSE06's electronic permittivity was 5% below the measured one in MnO, and 7 to 25% below PBEsol+U's in four oxides.", "By symmetry, the optical modes are A1 + 3B1, seen in Raman spectra alone; 3B2 + 6E, seen in both Raman and infrared spectra; and 2A2, seen in neither.", "Only a few kinds of bond are examined in naming a mode's motion, so it may also stretch others.", "The lines are at their harmonic, transverse frequencies. Stability away from Γ wasn't calculated. Intensities are areas, averaged over directions and for a mole of the formula as it's written. A relative one has the largest as 100, and is null where symmetry forbids the line. Brackets give the direction of the field that is absorbed. Only the main shares of the kinetic energy are given.", "The remaining notes are on the crystal's structure and ground state.", "r²SCAN's large moments can open a gap in a chalcogenide or pnictide of Fe, Co or Ni that is really a metal, as FeSe is, though a real gap may also be over twice as wide.", "r²SCAN can choose the wrong magnetic order, or give one to a crystal that really has none."], "caution": "Some of these results are doubtful; see the notes after them.", "structure": {"cell": {"a": 5.653, "c": 10.398}, "sites": [["Ag", "4a", 0, 0, 0], ["Fe", "4b", 0, 0, 0.5], ["S", "8d", 0.2947, 0.25, 0.125]], "relaxed_in": "r²SCAN", "starting_structure": "a measured one from the Crystallography Open Database"}, "values": {"infrared_active_lines": 9, "strongest_line_cm-1": 359, "its_intensity_km_per_mol": 528, "total_intensity_km_per_mol": 1421, "highest_polar_longitudinal_frequency_cm-1": 412, "lines": [{"frequency_cm-1": 41, "symmetry": "E (⊥ c)", "relative_intensity": 0, "raman_active": true, "kinetic_energy": "Ag 81%"}, {"frequency_cm-1": 53, "symmetry": "B1", "relative_intensity": null, "raman_active": true, "kinetic_energy": "Ag 91%"}, {"frequency_cm-1": 64, "symmetry": "B2 (∥ c)", "relative_intensity": 0, "raman_active": true, "kinetic_energy": "Ag 46%, Fe 38%, S 17%"}, {"frequency_cm-1": 96, "symmetry": "E (⊥ c)", "relative_intensity": 2, "raman_active": true, "kinetic_energy": "Fe 43%, Ag 38%, S 20%"}, {"frequency_cm-1": 163, "symmetry": "E (⊥ c)", "relative_intensity": 2, "raman_active": true, "kinetic_energy": "Fe 51%, S 31%, Ag 19%"}, {"frequency_cm-1": 182, "symmetry": "B1", "relative_intensity": null, "raman_active": true, "kinetic_energy": "Fe 56%, S 35%"}, {"frequency_cm-1": 208, "symmetry": "E (⊥ c)", "relative_intensity": 5, "raman_active": true, "kinetic_energy": "S 83%"}, {"frequency_cm-1": 208, "symmetry": "B2 (∥ c)", "relative_intensity": 15, "raman_active": true, "kinetic_energy": "S 83%"}, {"frequency_cm-1": 232, "symmetry": "A2", "relative_intensity": null, "raman_active": false, "kinetic_energy": "S 100%"}, {"frequency_cm-1": 270, "symmetry": "A1", "relative_intensity": null, "raman_active": true, "kinetic_energy": "S 100%"}, {"frequency_cm-1": 307, "symmetry": "B1", "relative_intensity": null, "raman_active": true, "kinetic_energy": "S 60%, Fe 40%", "motion": "stretches Fe–S"}, {"frequency_cm-1": 308, "symmetry": "E (⊥ c)", "relative_intensity": 64, "raman_active": true, "kinetic_energy": "S 53%, Fe 47%", "motion": "stretches Fe–S"}, {"frequency_cm-1": 351, "symmetry": "A2", "relative_intensity": null, "raman_active": false, "kinetic_energy": "S 100%", "motion": "stretches Fe–S"}, {"frequency_cm-1": 359, "symmetry": "E (⊥ c)", "relative_intensity": 100, "raman_active": true, "kinetic_energy": "S 70%, Fe 30%", "motion": "stretches Fe–S"}, {"frequency_cm-1": 368, "symmetry": "B2 (∥ c)", "relative_intensity": 82, "raman_active": true, "kinetic_energy": "S 72%, Fe 28%", "motion": "stretches Fe–S"}]}, "ground_state": {"method": "r²SCAN", "program": "dft", "energy_above_hull_meV_per_atom": 0, "magnetic_order": "antiferromagnetic"}, "notes_on_the_results": {"notes": ["The second strongest line, at 368 cm⁻¹, is 82% as strong as the strongest, so a small error could make them change places.", "The Born charges, as means over directions and each element's atoms, are 0.98 for Ag, 2.97 for Fe and −1.98 for S. A line's dipole needn't follow from the mean Born charges, since their principal values run from −3.44 to −0.85 for S."]}, "run_times": {"this_property": ["r²SCAN finite-difference Γ-point phonons with their ground state (8 atoms, 147 k-points, spin-polarised): 4.5 min on 16 vCPUs (AMD EPYC).", "r²SCAN single point with Berry-phase polarisation (8 atoms, 7×7×7 k-mesh, spin-polarised): 1.9 min on 4 vCPUs (AMD EPYC).", "r²SCAN single point with Berry-phase polarisation, 7 runs (8 atoms, 7×7×7 k-mesh, spin-polarised): 57 to 91 s each on 16 vCPUs (AMD EPYC), summing to 9.3 min.", "HSE06 single point (8 atoms, 75 k-points, spin-polarised): 43 s on 16 vCPUs (AMD EPYC).", "HSE06 DFPT permittivity and Born charges with their ground state (8 atoms, 75 k-points, spin-polarised): 20 min on 32 vCPUs (AMD EPYC).", "Together these used 15 vCPU-hours."]}}